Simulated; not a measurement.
{"formula": "BaSe2", "space_group": "C2/c", "property": "surface energy and band edges", "of": {"face": "(1 0 -1)", "termination": "Se, with Ba at 0.98 Å beneath it as cut"}, "method": {"name": "r²SCAN+rVV10 on a slab, with HSE06 for the band edges that are marked so", "program": "dft", "known_error": "In our tests on ten faces, ionisation energies were on average 0.4 eV off in HSE06 and 0.8 in r²SCAN, and up to 1.1 and 1.7 too low (MgO), and seven faces' affinities 0.3 and 0.4 eV off on average, and up to 0.9 and 1.2; the surface energy is untested."}, "notes": ["The cut breaks 8.3 Ba–Se (3.33 Å) bonds per nm², for the two new faces together.", "The slab is bare and stoichiometric. A learned potential (PET-OMat) chose its cut and starting positions, from which r²SCAN+rVV10 relaxed it, with its middle held. A reconstruction may have been missed."], "caution": "The crystal's structure or ground state is in some doubt; see the notes after the results.", "values": {"surface_energy_J_per_m2": 0.35, "ionisation_energy_eV": 5.02, "electron_affinity_eV": 3.99, "ionisation_energy_hse06_eV": 5.34, "electron_affinity_hse06_eV": 3.7, "gap_at_face_eV": 1.03, "tensile_surface_stress_averaged_over_directions_N_per_m": 0.8, "outer_atoms_move_out_from_slab_middle_A": {"Se": 0.06}}, "structure": {"cell": {"a": 9.775, "b": 4.915, "c": 9.314, "beta": 117.87}, "sites": [["Ba", "4e", 0, 0.1279, 0.25], ["Se", "8f", 0.1567, 0.3711, 0.0271]], "relaxed_in": "r²SCAN+rVV10", "starting_structure": "a measured one from the Crystallography Open Database", "slab": {"atoms": 36, "thickness_A": 24.5, "surface_cell": {"a": 4.92, "b": 9.86, "gamma": 90.0}}}, "ground_state": {"method": "r²SCAN+rVV10", "program": "dft", "energy_above_hull_meV_per_atom": 11, "magnetic_order": "none"}, "notes_on_the_results": {"notes": ["The remaining notes are on the crystal's structure and ground state.", "At its size, the gap in r²SCAN+rVV10 is typically 20 to 40% too narrow, by our tests, and can be under half the real one."]}, "run_times": {"this_property": ["The learned potential PET-OMat, first guess at the structure, which DFT may not use (6 atoms): 8 s on 4 vCPUs (AMD EPYC).", "The learned potential PET-OMat, screening and relaxations of candidate slabs, 3 runs (at most 128 atoms): from 78 s (1 face) to 4.3 min (15 faces) on 16 vCPUs (AMD EPYC), summing to 7.0 min.", "r²SCAN+rVV10 relaxation in a fixed cell, 6 runs (cell with vacuum): from 21 s (18 atoms, 8 k-points, 5 steps) to 47 s (30 atoms, 15 k-points, 8 steps) on 16 vCPUs (AMD EPYC), summing to 2.9 min.", "r²SCAN+rVV10 single point, 7 runs (cell with vacuum): from 13 s (24 atoms, 6 k-points) to 33 s (30 atoms, 24 k-points) on 16 vCPUs (AMD EPYC), summing to 2.4 min.", "r²SCAN+rVV10 single point, 5 runs: from 11 s (6 atoms, 56 k-points) to 34 s (24 atoms, 6 k-points, cell with vacuum) on 4 vCPUs (AMD EPYC), summing to 1.8 min.", "r²SCAN+rVV10 single point with band energies, 3 runs (cell with vacuum): from 43 s (36 atoms, 15 k-points, bands at 18 k-points) to 65 s (30 atoms, 24 k-points, bands at 29 k-points) on 16 vCPUs (AMD EPYC), summing to 2.7 min.", "r²SCAN+rVV10 single point with band energies, 2 runs (6 atoms, bands at 1 k-point): 8 s (50 k-points) and 9 s (81 k-points) on 4 vCPUs (AMD EPYC).", "HSE06 single point with band energies (6 atoms, 81 k-points, bands at 7 k-points): 13 s on 16 vCPUs (AMD EPYC 9R45).", "HSE06 single point, 3 runs (cell with vacuum): from 62 s (18 atoms, 8 k-points) to 85 s (24 atoms, 6 k-points) on 16 vCPUs (AMD EPYC), summing to 3.5 min.", "Together these used 5.1 vCPU-hours.", "These runs were for 3 cuts of its faces together."]}}